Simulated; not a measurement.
{"formula": "Ti2Pd2Zn3", "space_group": "C2/m", "property": "Bader charges", "method": {"name": "r²SCAN, with Bader's analysis of the density", "program": "our DFT code", "known_error": "In our tests on over 100 crystals, our DFT code's and VASP's mean charges of an element differed by 0.01 e in the median, and by about 0.3 e at most, in perchlorates, where our DFT code's match a calculation with all the electrons."}, "notes": ["Sites are numbered by element in the order of the structure's list, and are given only where an element's atoms differ by 0.05 e or more.", "A Bader charge is not an oxidation state: in a salt it's usually smaller, and in an alloy it also counts how the atoms share the space.", "Our own script averages the atoms' charges, and gives any maximum of the density on a bond between two like atoms of a non-metal or metalloid to those atoms.", "Electrons between the atoms, as in an electride, count as an atom's unless the density has a maximum there."], "structure": {"cell": {"a": 7.883, "b": 4.43, "c": 7.213, "beta": 122.24}, "sites": [["Ti", "4i", 0.2433, 0, 0.8216], ["Pd", "4i", 0.4509, 0, 0.2435], ["Zn", "2a", 0, 0, 0], ["Zn", "4i", 0.1976, 0, 0.3949]], "relaxed_in": "r²SCAN", "starting_structure": "a calculated one from the Alexandria database"}, "values": {"mean_charges_e": {"Ti": 1.44, "Pd": -1.23, "Zn": -0.14}, "charges_of_unlike_sites_e": {"Zn1": -0.21, "Zn2": -0.11}, "mean_basin_volumes_Å3": {"Ti": 10.5, "Pd": 20.8, "Zn": 14.6}}, "ground_state": {"method": "r²SCAN", "program": "our DFT code", "energy_above_hull_meV_per_atom": 74, "magnetic_order": "none"}, "run_times": {"this_property": ["Our DFT code, r²SCAN single point with Bader charges (7 atoms, 847 k-points): 14 s on 16 vCPUs (AMD EPYC)."]}}